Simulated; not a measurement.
{"formula": "TiCrB3", "space_group": "Cmcm", "property": "Bader charges", "method": {"name": "r²SCAN, with Bader's analysis of the density", "program": "our DFT code", "known_error": "In our tests on over 100 crystals, our DFT code's and VASP's mean charges of an element differed by 0.01 e in the median, and by about 0.3 e at most, in perchlorates, where our DFT code's match a calculation with all the electrons."}, "notes": ["Sites are numbered by element in the order of the structure's list, and are given only where an element's atoms differ by 0.05 e or more.", "A Bader charge is not an oxidation state: in a salt it's usually smaller, and in an alloy it also counts how the atoms share the space.", "Our own script averages the atoms' charges, and gives any maximum of the density on a bond between two like atoms of a non-metal or metalloid to those atoms.", "Electrons between the atoms, as in an electride, count as an atom's unless the density has a maximum there.", "The remaining notes are on the crystal's structure and ground state.", "r²SCAN puts the magnetic metals Cr, Fe and Co too low in energy beside many of their compounds, so one that has been made can seem unstable, most of all where that element is among its competing phases.", "r²SCAN can give a metal moments that are too large, or that the real one lacks, and can choose the wrong order."], "caution": "The crystal's structure or ground state is in some doubt; see the notes after the results.", "values": {"mean_charges_e": {"Ti": 1.54, "Cr": 0.88, "B": -0.81}, "charges_of_unlike_sites_e": {"B1": -0.8, "B2": -0.78, "B3": -0.84}, "mean_basin_volumes_Å3": {"Ti": 8.0, "Cr": 9.3, "B": 8.5}}, "structure": {"cell": {"a": 3.141, "b": 18.205, "c": 2.987}, "sites": [["Ti", "4c", 0, 0.0724, 0.25], ["Cr", "4c", 0, 0.7946, 0.25], ["B", "4c", 0, 0.3791, 0.25], ["B", "4c", 0, 0.4758, 0.25], ["B", "4c", 0, 0.6723, 0.25]], "relaxed_in": "r²SCAN", "starting_structure": "a calculated one from the Alexandria database"}, "ground_state": {"method": "r²SCAN", "program": "our DFT code", "energy_above_hull_meV_per_atom": 48, "magnetic_order": "antiferromagnetic"}, "notes_on_the_results": {"notes": ["The remaining notes are on the crystal's structure and ground state.", "In its magnetic order, a distortion strains the crystal by up to 0.3%, which is averaged out in the structure that is given."]}, "run_times": {"this_property": ["Our DFT code, r²SCAN single point with Bader charges (20 atoms, 800 k-points, spin-polarised): 2.7 min on 16 vCPUs (AMD EPYC)."]}}